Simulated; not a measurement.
{"formula": "FeAuSn2", "space_group": "P-3m1", "property": "Bader charges", "method": {"name": "r²SCAN, with Bader's analysis of the density", "program": "our DFT code", "known_error": "In our tests on over 100 crystals, our DFT code's and VASP's mean charges of an element differed by 0.01 e in the median, and by about 0.3 e at most, in perchlorates, where our DFT code's match a calculation with all the electrons."}, "notes": ["A Bader charge is not an oxidation state: in a salt it's usually smaller, and in an alloy it also counts how the atoms share the space.", "Our own script averages the atoms' charges, and gives any maximum of the density on a bond between two like atoms of a non-metal or metalloid to those atoms.", "Electrons between the atoms, as in an electride, count as an atom's unless the density has a maximum there.", "The values leave out spin–orbit coupling.", "The remaining notes are on the crystal's structure and ground state.", "r²SCAN puts the magnetic metals Cr, Fe and Co too low in energy beside many of their compounds, so one that has been made can seem unstable, most of all where that element is among its competing phases. r²SCAN puts grey tin, the reference for Sn, about 0.1 eV per atom too far below white tin, the metal (against the real difference in Mehl et al., arXiv:2010.07168). So a metal's formation energy can be about 0.1 eV too high for each Sn atom, as our fit to measured intermetallics also finds, with a wide scatter. That changes its energy above the hull only where elemental Sn is a competing phase.", "A non-collinear magnetic order, of which none was calculated, may be lower.", "r²SCAN can give a metal moments that are too large, or that the real one lacks, and can choose the wrong order."], "caution": "The crystal's structure or ground state is in some doubt; see the notes after the results.", "structure": {"cell": {"a": 4.253, "c": 5.281}, "sites": [["Fe", "1a", 0, 0, 0], ["Au", "1b", 0, 0, 0.5], ["Sn", "2d", "1/3", "2/3", 0.2222]], "relaxed_in": "r²SCAN", "starting_structure": "a guess, made by putting other elements into another crystal's structure, and relaxing or resizing it with learned potentials"}, "values": {"mean_charges_e": {"Fe": 0.18, "Au": -0.92, "Sn": 0.37}, "mean_basin_volumes_Å3": {"Fe": 13.6, "Au": 24.3, "Sn": 22.4}}, "ground_state": {"method": "r²SCAN", "program": "our DFT code", "energy_above_hull_meV_per_atom": 94, "magnetic_order": "antiferromagnetic"}, "notes_on_the_results": {"notes": ["The remaining notes are on the crystal's structure and ground state.", "In its magnetic order, a distortion strains the crystal by up to 0.9% and shifts atoms by up to 0.02 Å, which is averaged out in the structure that is given."]}, "run_times": {"this_property": ["Our DFT code, r²SCAN single point with Bader charges (8 atoms, 1,664 k-points, spin-polarised): 41 s on 16 vCPUs (AMD EPYC)."]}}